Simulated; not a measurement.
{"formula": "MgPtSn", "space_group": "Pnma", "property": "band gap", "method": {"name": "HSE06, without phonons or spin–orbit coupling", "program": "dft", "known_error": "In our tests HSE06 closed several narrow gaps, of up to 0.3 eV, and an optical one of 0.75 eV. A zero can also be false where the real crystal has a lower symmetry."}, "caution": "The crystal's structure or ground state is in some doubt; see the notes after the results.", "structure": {"cell": {"a": 6.742, "b": 4.039, "c": 8.621}, "sites": [["Mg", "4c", -0.0197, 0.25, 0.1778], ["Pt", "4c", 0.2206, 0.25, 0.6486], ["Sn", "4c", 0.3283, 0.25, 0.9451]], "relaxed_in": "r²SCAN", "starting_structure": "a guess, made by putting other elements into a known structure and scaling its cell"}, "values": {"band_gap_eV": 0.0, "band_gap_with_spin_orbit_eV": null}, "ground_state": {"method": "r²SCAN", "program": "dft", "energy_above_hull_meV_per_atom": 92, "band_gap_eV": 0.0, "band_gap_with_spin_orbit_eV": 0.0, "magnetic_order": "none"}, "notes_on_the_results": {"notes": ["HSE06 with spin–orbit coupling wasn't run, since so plain a metal would have no gap with it either.", "The remaining notes are on the crystal's structure and ground state.", "The crystal's relaxation moved far from the starting structure.", "The crystal lies 92 meV per atom above another structure of this formula, one from OQMD in space group F-43m."]}, "run_times": {"this_property": ["HSE06 single point with band energies (12 atoms, 72 k-points, bands at 7 k-points): 87 s on 16 vCPUs (Intel Xeon)."]}}